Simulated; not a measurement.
{"fragment": "Al(C2H5)F", "formula": "AlC2H5F", "face": "Al₃Ta(110)", "about": "Part of a network of reactions for the thermal atomic layer deposition of Al3Ta on itself. The slab was cut from the crystal at rev-vdW-DF2's lattice (a = 3.846, c = 8.550 Å), and is 8.1 Å thick, with its lowest 57% of atoms held and Al outermost. In rev-vdW-DF2 it had the lowest surface energy of 23 endings of 9 low-index faces that aren't polar, each in its smallest cell, at chemical potentials midway between those of the film's equilibria with its two neighbouring solids. In rev-vdW-DF2's tests of this slab with Cl, CO and an adatom, a finer k-mesh than the energies' moved an energy of adsorption by up to 0.01 eV (0.7%), a wider cell (where the site was the same) by 0.01 eV (0.6%), and more held layers by 0.04 eV (2.3%), where the percentages are of those energies' mean size.", "method": "Plane-wave PAW DFT. rev-vdW-DF2 made the structures and vibrations, from starts that learned potentials proposed, and r²SCAN+rVV10, optB88-vdW and RPBE are single points on those structures. optB88-vdW is close kin to rev-vdW-DF2, so their agreement shows little, and RPBE has no dispersion, so it binds large fragments too weakly. A star marks what is adsorbed. Each fragment is alone in its cell on a clean face, where a film that grows is crowded and rough. Energies are electronic, with no zero-point energy unless they say so. The slab is Al66Ta18, with its lowest 48 atoms held, in a cell of 1.40 nm² by 27.5 Å, with a dipole correction. Its k-mesh is 2×2 shifted for structures and 3×3 for energies, which are extrapolated from a Gaussian smearing of 0.2 eV. Each energy had a search for lower electronic states. rev-vdW-DF2's also tested for a magnet, and the other methods have spin only where it found one. Free molecules and solids were relaxed in rev-vdW-DF2 too, in cells and meshes of their own, and each method has one cutoff for them and the slab. Atoms count as bonded within 1.22 times the sum of their covalent radii plus 0.1 Å, and hollows of different stacking aren't told apart. Wavenumbers are with the slab held still, so by the reduced mass the stretch of a bond to one of its atoms is too low, by up to about half where that atom is much the lighter.", "search": "The learned potential PET-MAD relaxed 112 starts, which were made by docking it at random sites. It then tried 64 changes to the lowest. Another learned potential relaxed 144 more starts. DFT relaxed 5 of the proposed structures.", "known_errors": ["Against 9 binding energies of H, O and small molecules on Ru, Rh and Ir, derived from measurements, the mean absolute error was 0.33 eV (29% of the mean size) in rev-vdW-DF2, 0.49 (43%) in r²SCAN+rVV10, 0.33 (29%) in optB88-vdW and 0.29 (25%) in RPBE. In rev-vdW-DF2, all of them were too strong. RPBE's error is mostly that of NH₃ and two alkanes, which it binds too weakly or not at all. In rev-vdW-DF2, 7 differences between them of over 0.2 eV (0.61 on average) were 25% off, and 100% had the right sign. So rev-vdW-DF2 missed our pass mark (0.2 eV and 25%, with differences under 50% off and 85% right in sign). Trends between faces are barely tested. No measured case had a halogen, a precursor or a large ligand, or was on Mo or a compound.", "In all 26 whole reactions that were checked against tabulated enthalpies (of metal halides, carbonyls and RuO₄), all four methods put the way from the gaseous precursor to the film too far uphill, by a mean 1.6 to 1.9 eV a molecule (47% to 57% of the mean size). Their spread doesn't show this error, and how it's shared among the steps is unknown.", "A random 75 early fragments were searched again, about three times as hard and from another seed. In rev-vdW-DF2 that found a state over 0.1 eV lower (3% of a mean formation energy) in 6 of them, by at most 0.8 eV. The larger ones among them had had about 50 to 65 starts on PET-MAD, where later ones have 112."], "first_starts_that_became_something_else_on_PET-MAD": {"Al(C2H5)* + F*": 1}, "formation_energy_eV": {"reaction": "Al(solid) + 2 CH4(g) + HF(g) → Al(C2H5)F* + 2 H2(g)", "rev-vdW-DF2": -1.0, "r²SCAN+rVV10": -1.01, "optB88-vdW": -1.2, "RPBE": -0.21, "range": "0.99 eV, 116% of their mean size (0.20 eV without RPBE)", "signs": "agree"}, "in_rev-vdW-DF2": {"bonded": "Al to 4 Al and 1 Ta; F to 1 Al", "bonds_to_the_slab_Å": {"Al1–Ta(s)": [2.69], "Al1–Al(s)": [2.79, 2.94, 3.02, 3.17], "F9–Al(s)": [1.89]}, "own_bonds_Å": {"Al1–C2": 1.97, "C2–H3": 1.11, "C2–H4": 1.1, "C2–C5": 1.53, "C5–H6": 1.1, "C5–H7": 1.1, "C5–H8": 1.1, "Al1–F9": 1.87}, "bader_charge_e": -0.32, "bader_charges_e": {"Al1": 1.37, "C2": -0.66, "H3": -0.01, "H4": -0.01, "C5": 0.03, "H6": -0.0, "H7": -0.04, "H8": -0.02, "F9": -0.97}, "work_function_eV": {"clean": 4.01, "with_it": 3.95}, "d_band_centre_of_the_bonded_atoms_when_clean_eV": 0.47, "largest_move_of_a_slab_atom_Å": 0.14, "poses_and_their_eV_above_it_on_the_structures_mesh": [["Al to 4 Al and 1 Ta; F to 1 Al", 0.0], ["Al to 4 Al and 1 Ta; F to 1 Al", 0.02]], "structure_Å": "Al1 0.00 0.00 1.46; C2 0.62 0.52 3.26; H3 -0.26 0.92 3.80; H4 0.88 -0.41 3.78; C5 1.78 1.52 3.34; H6 2.05 1.77 4.38; H7 1.53 2.48 2.85; H8 2.68 1.13 2.84; F9 -1.16 -1.40 1.86; Ta(s) 0.13 0.15 -1.22; Al(s) 1.53 -2.01 -0.05; Al(s) -1.26 2.34 0.01; Al(s) -1.32 -2.04 0.09; Al(s) 1.51 2.34 -0.04"}, "run_times": ["a search for a fragment's poses with the learned potential PET-MAD (93 atoms): 472 s on 16 vCPUs (AMD EPYC).", "relaxations with a learned potential, and not DFT (93 atoms): 25 s on one shared H100.", "rev-vdW-DF2 relaxation of a slab, 6 runs (84 to 93 atoms): 35 to 798 s each on 16 vCPUs (AMD EPYC, Intel Xeon).", "rev-vdW-DF2 single point on a slab, with a search for lower electronic states, 3 runs (84 to 93 atoms): 17 to 852 s each on 16 vCPUs (AMD EPYC, Intel Xeon).", "r²SCAN+rVV10 single point on a slab, with a search for lower electronic states, 2 runs (84 to 93 atoms): 101 to 393 s each on 16 vCPUs (AMD EPYC, Intel Xeon).", "optB88-vdW single point on a slab, with a search for lower electronic states, 2 runs (84 to 93 atoms): 38 to 101 s each on 16 vCPUs (AMD EPYC, Intel Xeon).", "RPBE single point on a slab, with a search for lower electronic states, 2 runs (84 to 93 atoms): 43 to 64 s each on 16 vCPUs (AMD EPYC, Intel Xeon).", "rev-vdW-DF2 force constants of an adsorbate by finite differences in the DFT code, 2 runs (93 atoms): 527 to 598 s each on 16 vCPUs (AMD EPYC, Intel Xeon)."]}